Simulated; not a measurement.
{"property": "adsorption energy", "adsorbate": "O", "adsorbate_name": "oxygen atom", "adsorbate_formula": "O", "surface": "a free monolayer of h-BN", "series": ["Adsorption of single atoms on a free monolayer of h-BN, changing the element", "Adsorption of OHx on a free monolayer of h-BN, changing the number of H", "Adsorption of O on layered materials, changing the material"], "definition": "The energy of the slab with one adsorbate, less those of the relaxed clean slab and the free adsorbate, so that a negative one means binding. It has no zero-point, thermal or spin–orbit term.", "method": "Plane-wave PAW DFT, with a dipole correction and Gaussian smearing of 0.01 eV, extrapolated to none. r²SCAN+rVV10 relaxed the slabs at a cutoff of 570 eV with the Γ point. rev-vdW-DF2, RPBE-D3, HSE06-D3 and ωB97M-V are self-consistent single points on those structures, at 510 eV (570 for ωB97M-V). D3 is the dftd3 library's, with zero damping for RPBE and Becke–Johnson damping for HSE06. The free adsorbate is in a box, at Γ. The DFT code's cutoffs are the middle of a smooth edge, and its single points have its search for lower electronic states. The slab's runs have no spin, and that with the adsorbate was tested for a magnetic state.", "slab": "The sheet has the bulk crystal's lattice, and one atom is held so that it can't drift. Its cell has 25 B and 25 N, and one adsorbate on one side, which is 0.74 per nm².", "search": "The learned potential PET-MAD with D3 proposed poses from 64 starts and 8 further moves. DFT took a few steps in 8 trials, starting with 0 or 2 unpaired electrons, and went on to relax 3. The search didn't look for reactions with the surface or for sites beneath it, which may lie lower. Starts were put in contact, so a barrier may lie between the gas and a structure here.", "known_errors": "Against 9 measured energies of hydrocarbons, N₂ and CO on graphite or graphene, r²SCAN+rVV10 passed our check. It missed them by 0.01 eV on average (3% of their mean), and changes between like cases by 0.02 eV (7%). The other methods' errors in the energies were 6% in rev-vdW-DF2 and 6% in RPBE-D3. None of those adsorbates was a radical or a reactive fragment, so this case counts as unchecked. In 76 adsorptions of molecules on silicon and, less often, its oxide and nitride, mostly weak ones, the mean differences from our values corrected to CCSD(T) were 8% (0.05 eV) for r²SCAN+rVV10, 10% for rev-vdW-DF2, 12% for ωB97M-V, 15% for RPBE-D3 and 17% for HSE06-D3. In 70 random cases, two searches that were at least as thorough as this one differed by over 0.05 eV in five (by up to 1.2 eV, or about 50%), and in a sixth only one of them found a minimum with the molecule whole. So a lower structure is missed in a few per cent or more. In 25 cases, 1.3 to 2 times the area moved the energy by 0.02 eV on average (1%), and 0.19 at most. In 27 cases on nine crystalline faces, a slab half as thick again moved it by 0.01 eV on average (1%) and 0.08 at most, but on rutile TiO₂(110) the thickness moved it by up to 0.3 eV (12%).", "adsorption_energy_eV": {"r²SCAN+rVV10": -1.61, "rev-vdW-DF2": -1.96, "RPBE-D3": -1.62, "HSE06-D3": -1.46, "ωB97M-V": -1.51}, "the_same_from_half_of_O2_eV": {"r²SCAN+rVV10": 1.22, "rev-vdW-DF2": 1.12, "RPBE-D3": 1.28, "HSE06-D3": 1.25, "ωB97M-V": 1.16}, "in_r²SCAN+rVV10": {"geometry": {"about": "A bond here is a distance within 0.4 Å of the sum of two covalent radii, or 0.3 Å with H.", "binding": "It is bonded to 1 B and 1 N of the surface.", "bonds_to_the_surface": {"adsorbate O to surface B (which had bonds to 3 N)": {"ang": [1.46], "bond_index_ICOBI": [0.76]}, "adsorbate O to surface N (which had bonds to 3 B)": {"ang": [1.5], "bond_index_ICOBI": [0.89]}}, "height_of_its_lowest_O_over_the_outermost_B_and_N_ang": 1.63, "largest_move_in_the_slab_but_for_H_ang": {"B": 0.53}, "shortest_distance_to_its_periodic_images_ang": 12.5}, "parts_of_the_energy_eV": {"straining_the_slab": 1.04, "joining_the_two_in_those_shapes": -2.65}, "rVV10's_term_within_the_whole_eV": -0.07, "bader_charges_e": {"net_on_the_adsorbate's_atoms": -0.85, "at_its_closest_bonds_before_and_after": {"surface B (which had bonds to 3 N)": [2.31, 2.33], "surface N (which had bonds to 3 B)": [-2.31, -1.54]}}, "shift_of_the_vacuum_level_on_adsorption_eV": 0.25, "moments_muB": {"free_adsorbate": 2.0, "clean_slab": 0.0, "slab_with_the_adsorbate": 0.0, "of_which_on_the_adsorbate_by_hirshfeld": 0.0}, "vibrations": {"about": "Harmonic and unscaled. The slab is fixed but for atoms bonded to the adsorbate (unless 6.5 or more times as heavy as their partner), so some modes are partly the slab's. The zero-point change is with all of it fixed. The adsorbed list has only modes with over 12% of their kinetic energy on the adsorbate. Modes against the surface are rough, and those under 100 cm⁻¹ aren't listed.", "adsorbed_per_cm": [1167], "change_of_zero_point_energy_on_adsorption_eV": 0.1}, "structure": {"about": "In Å, from the slab's nearest atom, with z along the outward normal.", "cell_ang": [[12.503, 0.0, 0.0], [-6.251, 10.828, 0.0], [0.0, 0.0, 17.0]], "adsorbate": ["O 0.78 -0.45 1.14"], "nearest_atoms_of_the_slab": ["B 0.00 0.00 0.00", "N 1.36 -0.79 -0.20", "B 1.31 -2.26 -0.36", "B 2.61 -0.01 -0.36", "N 0.04 1.44 -0.32", "N -1.23 -0.75 -0.32", "N 2.56 1.42 -0.38", "N 0.05 -2.92 -0.37", "B 1.28 2.14 -0.38", "B -1.21 -2.18 -0.38", "N 2.56 -2.93 -0.52", "N 3.82 -0.75 -0.52", "B -1.20 2.14 -0.45", "B -2.45 -0.03 -0.45", "B 3.81 -2.20 -0.54"]}}, "orbital_levels_from_the_vacuum_eV": {"about": "A thin slab's edges differ from a thick crystal's, and may be those of either face. An empty level within 1.2 eV of the vacuum is left out.", "r²SCAN+rVV10": {"clean_slab_over_the_whole_zone": {"highest_filled": -6.03}, "free_adsorbate": {"highest_filled": -7.89, "lowest_empty": -5.43}, "clean_slab_on_the_mesh": {"highest_filled": -6.44}, "with_the_adsorbate_on_the_mesh": {"highest_filled": -6.31, "lowest_empty": -2.21, "shares_of_those_on_the_adsorbate": [0.09, 0.29]}}, "HSE06": {"clean_slab_over_the_whole_zone": {"highest_filled": -6.57}, "free_adsorbate": {"highest_filled": -9.06, "lowest_empty": -4.72}, "clean_slab_on_the_mesh": {"highest_filled": -7.0}, "with_the_adsorbate_on_the_mesh": {"highest_filled": -6.91, "lowest_empty": -1.79, "shares_of_those_on_the_adsorbate": [0.07, 0.25]}}}, "runs_below": "They are those on the slab with its adsorbate, and any that ran out of memory. The references' had like inputs, and are left out with their warnings. The first steps were stopped after six on purpose, which the DFT code can call a failure.", "run_times": ["search for poses with the learned potential PET-MAD-S 1.6.0 and D3 (51 atoms): 230 s on 16 vCPUs (AMD EPYC).", "r²SCAN+rVV10 first steps from several poses in the DFT code, 2 runs (51 atoms): 169 to 171 s each on 8 vCPUs (AMD EPYC).", "r²SCAN+rVV10 relaxation, 3 runs (51 atoms): 55 to 75 s each on 8 vCPUs (AMD EPYC, Intel Xeon).", "r²SCAN+rVV10 forces at displaced structures, for vibrations, in the DFT code, 2 runs (51 atoms): 193 to 196 s each on 8 vCPUs (AMD EPYC).", "r²SCAN+rVV10 single point (51 atoms): 97 s on 8 vCPUs (AMD EPYC).", "rev-vdW-DF2 and RPBE single points (51 atoms): 15 s on 8 vCPUs (AMD EPYC).", "HSE06 single point (51 atoms): 12 s on one H200.", "ωB97M-V single point (51 atoms): 10 s on one H200."]}